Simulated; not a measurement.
{"formula": "ZnTiN2", "space_group": "Pna2_1", "property": "elastic stiffness", "method": {"name": "r²SCAN, from the stresses under strains of about 1% with the atoms relaxed, at 0 K", "program": "dft", "known_error": "In our tests of r²SCAN on semiconductors and insulators without moments, the bulk modulus was typically 6% from the measured one (167 crystals), and the shear modulus 4%, mostly too high (57)."}, "notes": ["The constants are the independent ones, in Voigt's notation, with x along a and y in the plane of a and b.", "The first three moduli are a polycrystal's, as Hill's means of Reuss's and Voigt's bounds, and they give the sound speeds and the Debye temperature. The hydrostatic bulk modulus is a single crystal's, in the limit of zero pressure. The minimum conductivity is Cahill's estimate of what vibrations alone would carry in the same solid fully disordered, at high temperature, and isn't the crystal's.", "An elastically stable crystal can still have unstable vibrations.", "The remaining notes are on the crystal's structure and ground state.", "The gap in r²SCAN is typically 20 to 30% too narrow, by our tests."], "caution": "The crystal's structure or ground state is in some doubt; see the notes after the results.", "values": {"bulk_modulus_GPa": 171, "shear_modulus_GPa": 60.9, "young_modulus_GPa": 163, "poisson_ratio": 0.34, "elastically_stable": true, "elastic_constants_GPa": {"C11": 263, "C12": 139, "C13": 126, "C22": 253, "C23": 131, "C33": 231, "C44": 64.3, "C55": 59.4, "C66": 64.4}, "density_g_per_cm3": 4.9, "hydrostatic_bulk_modulus_GPa": 170, "bulk_modulus_bounds_GPa": [170, 171], "shear_modulus_bounds_GPa": [60.8, 61.0], "universal_anisotropy_index": 0.03, "bulk_over_shear_modulus": 2.8, "young_moduli_along_x_y_z_GPa": [169, 156, 147], "linear_compressibilities_along_x_y_z_per_TPa": [1.72, 1.77, 2.39], "longitudinal_sound_speed_km_per_s": 7.17, "transverse_sound_speed_km_per_s": 3.52, "mean_sound_speed_km_per_s": 3.96, "debye_temperature_K": 515, "minimum_lattice_thermal_conductivity_W_per_m_K": 1.5}, "structure": {"cell": {"a": 5.653, "b": 6.525, "c": 5.189}, "sites": [["Zn", "4a", 0.0867, 0.124, 0], ["Ti", "4a", 0.0835, 0.6258, 0.0008], ["N", "4a", 0.0709, 0.6147, 0.6301], ["N", "4a", 0.0896, 0.1349, 0.6058]], "relaxed_in": "r²SCAN", "starting_structure": "a calculated one from the Materials Project"}, "ground_state": {"method": "r²SCAN", "program": "dft", "energy_above_hull_meV_per_atom": 0, "magnetic_order": "none"}, "notes_on_the_results": {"notes": ["The remaining notes are on the crystal's structure and ground state.", "Only estimates put some other structures of this formula higher, so one may still be lower. They rest partly on a stored DFT result in the DFT code's r²SCAN, and partly on a structure that a learned potential relaxed, and DFT didn't."]}, "run_times": {"this_property": ["r²SCAN relaxation in a fixed cell for the elastic constants, 6 runs (16 atoms, 96 k-points): from 18 s (4 steps) to 22 s (5 steps) on 16 vCPUs (AMD EPYC), summing to 1.9 min."]}}